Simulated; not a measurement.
{"formula": "NaCu2NpCl8", "space_group": "P-1", "property": "magnetic ground state among collinear orders", "method": {"name": "r²SCAN+rVV10", "program": "dft", "known_error": "On compounds of Ce, Yb and the actinides in our tests, it told rightly whether a magnet has a net moment or is an antiferromagnet in 29 of 41, and gave moments to 30 of 43 that have no magnetic order."}, "notes": ["The moments are spins alone, and a site's is that within a sphere whose radius is about 0.4 of its atom's shortest bond.", "A label such as Cl3 counts that element's sites, in the structure's order.", "The values with spin–orbit coupling rest on a further run, with no atom moved and the spins started along c. All the others leave it out. A small change in an actinide's spin doesn't show that the coupling matters little.", "r²SCAN binds monovalent Cu in halides too weakly against divalent Cu and the metal, by 0.3 to 0.5 eV for each Cu atom in our tests against measurement. So it makes the real CuCl, CuBr and CuI unstable, and halides with less Cu too stable.", "A partly filled 5f shell has several states in r²SCAN, and a calculation can end in one that is up to 0.1 eV per atom above the lowest, with another gap and another ranking of the magnetic orders.", "The moments on neptunium are the spins alone, without the orbital moment, which opposes the spin and is usually as large or larger. The real moments on neptunium, and their order, may be quite different, or they may vanish.", "r²SCAN puts the filled 5f levels of neptunium too high and the empty ones too low, so the real gap may be much wider than r²SCAN's, as it was by 1.5 to 2 eV in our tests of three dioxides."], "caution": "Some of these results are doubtful; see the notes after them.", "values": {"magnetic_order": "ferrimagnetic", "kind_of_order_is_decided_in_this_method": true, "net_moment_μB_per_formula_unit": 2.0, "magnetisation_T": 0.078, "site_moments_μB": {"Cu": -0.36, "Np": 2.85, "Cl3": -0.03, "Cl4": -0.09}, "with_spin_orbit": {"sizes_of_spin_moments_μB": {"Cu": 0.36, "Np": 2.71}, "net_spin_moment_μB_per_formula_unit": 1.88}, "without_it_on_the_same_k_points": {"sizes_of_spin_moments_μB": {"Cu": 0.36, "Np": 2.85}, "net_spin_moment_μB_per_formula_unit": 2.0}, "list_of_orders": [{"order": "the ground state's order (spins opposed in none of the Cu–Cu pairs at 2.95 Å, all of the Cu–Np pairs at 4.05 Å, all at 4.44 Å and all at 5.80 Å)", "energy_meV_per_magnetic_atom": -10.0}, {"order": "spins opposed in none of the Cu–Cu pairs at 2.95 Å, half of the Cu–Np pairs at 4.05 Å, half at 4.44 Å and half at 5.80 Å", "energy_meV_per_magnetic_atom": -5.3}, {"order": "spins opposed in none of the Cu–Cu pairs at 2.95 Å, all of the Cu–Np pairs at 4.05 Å, none at 4.44 Å and none at 5.80 Å", "energy_meV_per_magnetic_atom": -5.1}, {"order": "parallel spins", "energy_meV_per_magnetic_atom": 0}, {"order": "spins opposed in all of the Cu–Cu pairs at 2.95 Å, none of the Cu–Np pairs at 4.05 Å, none at 4.44 Å and all at 5.80 Å", "energy_meV_per_magnetic_atom": 166}]}, "structure": {"cell": {"a": 6.201, "b": 6.475, "c": 8.12, "alpha": 71.95, "beta": 89.78, "gamma": 76.03}, "sites": [["Na", "1a", 0, 0, 0], ["Cu", "2i", 0.4551, 0.3561, 0.1702], ["Np", "1b", 0, 0, 0.5], ["Cl", "2i", 0.1033, 0.2313, 0.6783], ["Cl", "2i", 0.1033, 0.2593, 0.2003], ["Cl", "2i", 0.4087, 0.7433, 0.5513], ["Cl", "2i", 0.4354, 0.7297, 0.0672]], "relaxed_in": "r²SCAN+rVV10", "starting_structure": "a calculated one from the Alexandria database"}, "ground_state": {"method": "r²SCAN+rVV10", "program": "dft", "energy_above_hull_meV_per_atom": 39}, "notes_on_the_results": {"notes": ["By their coarse meshes of k-points, the list's energies can be several meV off.", "This is the lowest state found from 15 collinear starts. The list's distances and energies, per Np, are from rougher runs with fewer k-points, on the structure relaxed from parallel spins. With the full k-points, and relaxed only where that promised a gain, this state lies 10.1 meV per Np below parallel spins. Relaxing this order promised next to no gain, so its structure is the one to which the parallel start relaxed. The list leaves out further states, from −4.0 up. In the list, the state at +166 is a metal."]}}